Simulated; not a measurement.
{"formula": "C7H4ClFO", "space_group": "P2_1/c", "property": "spin–orbit splittings at the band edges", "method": {"name": "r²SCAN with spin–orbit coupling", "program": "dft", "known_error": "In our tests on 11 semiconductors with no atom heavier than tellurium, r²SCAN's split-off energies were typically 5% under the measured ones (in Carrier and Wei, arXiv:cond-mat/0403409), while its gaps are usually too narrow, and its spin splittings have had only one test against measurement (Sakano et al., arXiv:1205.3005)."}, "notes": ["The bands, and so the gap, were made self-consistent with spin–orbit coupling, with no atom moved.", "The crystal has an inversion, which with time reversal keeps every level twofold, so no band's spins are split.", "Coordinates of k are in the reciprocal axes of the conventional cell.", "The remaining notes are on the crystal's structure and ground state.", "In a crystal of molecules, the gap in r²SCAN+rVV10 was typically 35 to 45% narrower than by G₀W₀ in our tests."], "values": {"r²SCAN_gap_without_the_coupling_eV": 3.36, "r²SCAN_gap_with_the_coupling_eV": 3.36, "valence_top_at": "Γ", "conduction_bottom_at": "zone-boundary point k = (0.5, 0, 0)", "valence_spin_splitting_meV": 0, "valence_spin_splitting_coefficient_α_eV_Å": 0, "conduction_spin_splitting_meV": 0, "conduction_spin_splitting_coefficient_α_eV_Å": 0}, "structure": {"cell": {"a": 9.507, "b": 9.037, "c": 7.337, "beta": 95.43}, "sites": [["C", "4e", 0.0839, 0.2359, 0.3754], ["C", "4e", 0.1426, 0.1277, 0.9227], ["C", "4e", 0.1614, 0.1105, 0.4268], ["C", "4e", 0.275, 0.1193, 0.023], ["C", "4e", 0.2926, 0.1142, 0.5265], ["C", "4e", 0.3426, 0.5202, 0.5815], ["C", "4e", 0.349, 0.249, 0.0759], ["H", "4e", 0.0186, 0.7262, 0.2014], ["H", "4e", 0.0856, 0.0278, 0.8818], ["H", "4e", 0.3485, 0.0126, 0.5641], ["H", "4e", 0.4507, 0.2419, 0.1551], ["O", "4e", 0.4435, 0.5356, 0.6895], ["Cl", "4e", 0.2626, 0.6844, 0.4742], ["F", "4e", 0.107, 0.5222, 0.8746]], "relaxed_in": "r²SCAN+rVV10", "starting_structure": "a measured one from the Crystallography Open Database"}, "ground_state": {"method": "r²SCAN+rVV10", "program": "dft", "energy_above_hull_meV_per_atom": 266, "magnetic_order": "none"}, "notes_on_the_results": {"notes": ["Without the coupling, the conduction edge at the zone-boundary point k = (0.5, 0, 0) has three levels within 233 meV. With it, the second pair of levels there lies 129 meV higher than the first, and the third 233 meV higher. The closest fit to one threefold level has a split-off energy of under 1 meV. That doesn't count as a value, since unrelated levels can fit so small an energy by chance.", "Without the coupling, the valence edge isn't a threefold level that lies clear of the other bands, so it gets no split-off energy.", "The remaining notes are on the crystal's structure and ground state.", "Its volume ends 5% smaller than in the measured structure from which it began. The calculation leaves out thermal and zero-point expansion."]}, "run_times": {"this_property": ["r²SCAN single point, 2 runs (56 atoms): 5 s (16 k-points) and 9 s (60 k-points) on 16 vCPUs (AMD EPYC).", "r²SCAN single point with band energies, 2 runs (56 atoms, 16 k-points): 18 s (bands at 68 k-points) and 19 s (bands at 44 k-points) on 16 vCPUs (AMD EPYC).", "r²SCAN+SOC single point with band energies (56 atoms, 16 k-points, with a search for the band edges over many further k-points): 17 s on 16 vCPUs (AMD EPYC).", "Together these used 18 vCPU-minutes."]}}